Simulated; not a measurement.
{"formula": "NaLiYb2F8", "space_group": "Cmcm", "property": "infrared spectrum", "method": {"name": "r²SCAN, from the harmonic vibrations at Γ and the Born charges, with those charges from Berry phases, and with the electronic permittivity in HSE06", "program": "dft", "known_error": "In our tests of r²SCAN on 200 measured infrared and Raman lines of 41 crystals, half of the frequencies were within 1.6% and nine in ten within 7%, soft ones worst, but no intensity was compared with a measurement; none of those tests was on a magnet."}, "notes": ["In our tests HSE06's electronic permittivity was 5% below the measured one in MnO, and 7 to 25% below PBEsol+U's in four oxides.", "By symmetry, the optical modes are 10Ag + 10B1g + 5B2g + 8B3g, seen in Raman spectra alone; 9B1u + 11B2u + 10B3u, seen in infrared spectra alone; and 6Au, seen in neither.", "Only a few kinds of bond are examined in naming a mode's motion, so it may also stretch others.", "The lines are at their harmonic, transverse frequencies. Stability away from Γ wasn't calculated. Intensities are areas, averaged over directions and for a mole of the formula as it's written. A relative one has the largest as 100, and is null where symmetry forbids the line. Brackets give the direction of the field that is absorbed. Only the main shares of the kinetic energy are given.", "The values leave out spin–orbit coupling.", "The remaining notes are on the crystal's structure and ground state.", "r²SCAN binds trivalent Yb too weakly, by about 0.6 eV for each Yb atom beyond its usual error, and divalent YbCl₂ by 0.4, in our tests against measurement. It also puts Yb's filled 4f levels too high, which narrows the gap of a compound of divalent Yb or closes it.", "Beside the open 4f shell of trivalent Ce, Eu or Yb, the gap in r²SCAN usually opens at the 4f levels, and was 4 to 8 times too narrow in our tests on five oxides.", "With spin–orbit coupling a gap in r²SCAN is usually too narrow, so it needn't be nearer the real one than the gap without.", "r²SCAN can choose the wrong magnetic order, or give one to a crystal that really has none."], "caution": "Some of these results are doubtful; see the notes after them.", "values": {"infrared_active_lines": 30, "strongest_line_cm-1": 322, "its_intensity_km_per_mol": 304, "total_intensity_km_per_mol": 3127, "highest_polar_longitudinal_frequency_cm-1": 598, "lines": [{"frequency_cm-1": 26, "symmetry": "B1u (∥ c)", "relative_intensity": 0, "raman_active": false, "kinetic_energy": "F 91%"}, {"frequency_cm-1": 44, "symmetry": "B3g", "relative_intensity": null, "raman_active": true, "kinetic_energy": "F 93%"}, {"frequency_cm-1": 63, "symmetry": "Au", "relative_intensity": null, "raman_active": false, "kinetic_energy": "F 74%, Yb 23%"}, {"frequency_cm-1": 73, "symmetry": "Au", "relative_intensity": null, "raman_active": false, "kinetic_energy": "Yb 63%, F 25%"}, {"frequency_cm-1": 82, "symmetry": "Ag", "relative_intensity": null, "raman_active": true, "kinetic_energy": "Yb 82%"}, {"frequency_cm-1": 87, "symmetry": "B1u (∥ c)", "relative_intensity": 14, "raman_active": false, "kinetic_energy": "Li 63%, F 19%, Na 18%", "motion": "stretches Li–F"}, {"frequency_cm-1": 87, "symmetry": "B1g", "relative_intensity": null, "raman_active": true, "kinetic_energy": "Yb 83%"}, {"frequency_cm-1": 106, "symmetry": "B2u (∥ b)", "relative_intensity": 25, "raman_active": false, "kinetic_energy": "F 31%, Li 28%, Yb 25%", "motion": "stretches Li–F"}, {"frequency_cm-1": 118, "symmetry": "B3u (∥ a)", "relative_intensity": 92, "raman_active": false, "kinetic_energy": "Yb 43%, Li 35%, F 21%", "motion": "stretches Li–F"}, {"frequency_cm-1": 120, "symmetry": "B2g", "relative_intensity": null, "raman_active": true, "kinetic_energy": "F 93%"}, {"frequency_cm-1": 129, "symmetry": "B3g", "relative_intensity": null, "raman_active": true, "kinetic_energy": "Yb 62%, F 25%"}, {"frequency_cm-1": 138, "symmetry": "B2u (∥ b)", "relative_intensity": 53, "raman_active": false, "kinetic_energy": "Yb 56%, Li 36%", "motion": "stretches Li–F"}, {"frequency_cm-1": 140, "symmetry": "Ag", "relative_intensity": null, "raman_active": true, "kinetic_energy": "F 77%, Yb 23%"}, {"frequency_cm-1": 140, "symmetry": "B3u (∥ a)", "relative_intensity": 39, "raman_active": false, "kinetic_energy": "F 52%, Yb 26%, Li 21%", "motion": "stretches Li–F"}, {"frequency_cm-1": 143, "symmetry": "B1g", "relative_intensity": null, "raman_active": true, "kinetic_energy": "Yb 70%, F 26%"}, {"frequency_cm-1": 145, "symmetry": "Ag", "relative_intensity": null, "raman_active": true, "kinetic_energy": "Yb 61%, F 30%"}, {"frequency_cm-1": 148, "symmetry": "B1u (∥ c)", "relative_intensity": 56, "raman_active": false, "kinetic_energy": "F 80%, Yb 17%"}, {"frequency_cm-1": 150, "symmetry": "B3g", "relative_intensity": null, "raman_active": true, "kinetic_energy": "F 53%, Na 47%"}, {"frequency_cm-1": 154, "symmetry": "Au", "relative_intensity": null, "raman_active": false, "kinetic_energy": "Li 50%, F 48%", "motion": "stretches Li–F"}, {"frequency_cm-1": 168, "symmetry": "B3u (∥ a)", "relative_intensity": 48, "raman_active": false, "kinetic_energy": "F 71%"}, {"frequency_cm-1": 171, "symmetry": "B2g", "relative_intensity": null, "raman_active": true, "kinetic_energy": "Yb 88%"}, {"frequency_cm-1": 175, "symmetry": "B1g", "relative_intensity": null, "raman_active": true, "kinetic_energy": "F 74%, Na 21%"}, {"frequency_cm-1": 183, "symmetry": "B2u (∥ b)", "relative_intensity": 7, "raman_active": false, "kinetic_energy": "F 82%"}, {"frequency_cm-1": 185, "symmetry": "B1u (∥ c)", "relative_intensity": 6, "raman_active": false, "kinetic_energy": "Na 52%, F 39%"}, {"frequency_cm-1": 202, "symmetry": "B2g", "relative_intensity": null, "raman_active": true, "kinetic_energy": "F 100%"}, {"frequency_cm-1": 209, "symmetry": "B1u (∥ c)", "relative_intensity": 24, "raman_active": false, "kinetic_energy": "F 74%, Li 16%"}, {"frequency_cm-1": 212, "symmetry": "B3g", "relative_intensity": null, "raman_active": true, "kinetic_energy": "F 96%"}, {"frequency_cm-1": 213, "symmetry": "B1g", "relative_intensity": null, "raman_active": true, "kinetic_energy": "F 81%"}, {"frequency_cm-1": 214, "symmetry": "B2u (∥ b)", "relative_intensity": 41, "raman_active": false, "kinetic_energy": "F 52%, Na 25%, Yb 21%"}, {"frequency_cm-1": 214, "symmetry": "B3u (∥ a)", "relative_intensity": 0, "raman_active": false, "kinetic_energy": "F 50%, Na 45%"}, {"frequency_cm-1": 218, "symmetry": "B1g", "relative_intensity": null, "raman_active": true, "kinetic_energy": "F 78%"}, {"frequency_cm-1": 219, "symmetry": "Ag", "relative_intensity": null, "raman_active": true, "kinetic_energy": "Na 45%, F 31%, Yb 24%"}, {"frequency_cm-1": 236, "symmetry": "B1u (∥ c)", "relative_intensity": 11, "raman_active": false, "kinetic_energy": "F 81%"}, {"frequency_cm-1": 240, "symmetry": "Au", "relative_intensity": null, "raman_active": false, "kinetic_energy": "F 88%"}, {"frequency_cm-1": 247, "symmetry": "B1g", "relative_intensity": null, "raman_active": true, "kinetic_energy": "Na 48%, F 33%, Yb 19%"}, {"frequency_cm-1": 247, "symmetry": "B3g", "relative_intensity": null, "raman_active": true, "kinetic_energy": "F 48%, Na 29%, Yb 23%"}, {"frequency_cm-1": 254, "symmetry": "B3u (∥ a)", "relative_intensity": 28, "raman_active": false, "kinetic_energy": "F 52%, Yb 38%"}, {"frequency_cm-1": 255, "symmetry": "B2u (∥ b)", "relative_intensity": 51, "raman_active": false, "kinetic_energy": "F 52%, Na 38%"}, {"frequency_cm-1": 256, "symmetry": "Ag", "relative_intensity": null, "raman_active": true, "kinetic_energy": "F 70%, Na 28%"}, {"frequency_cm-1": 262, "symmetry": "B3u (∥ a)", "relative_intensity": 44, "raman_active": false, "kinetic_energy": "F 70%, Na 28%"}, {"frequency_cm-1": 288, "symmetry": "B2u (∥ b)", "relative_intensity": 5, "raman_active": false, "kinetic_energy": "F 90%"}, {"frequency_cm-1": 291, "symmetry": "Au", "relative_intensity": null, "raman_active": false, "kinetic_energy": "F 73%, Li 23%"}, {"frequency_cm-1": 297, "symmetry": "B3g", "relative_intensity": null, "raman_active": true, "kinetic_energy": "F 91%"}, {"frequency_cm-1": 312, "symmetry": "B2g", "relative_intensity": null, "raman_active": true, "kinetic_energy": "F 99%"}, {"frequency_cm-1": 314, "symmetry": "Au", "relative_intensity": null, "raman_active": false, "kinetic_energy": "F 92%"}, {"frequency_cm-1": 316, "symmetry": "Ag", "relative_intensity": null, "raman_active": true, "kinetic_energy": "F 89%"}, {"frequency_cm-1": 322, "symmetry": "B1u (∥ c)", "relative_intensity": 100, "raman_active": false, "kinetic_energy": "F 81%"}, {"frequency_cm-1": 325, "symmetry": "B1g", "relative_intensity": null, "raman_active": true, "kinetic_energy": "F 98%"}, {"frequency_cm-1": 341, "symmetry": "B3u (∥ a)", "relative_intensity": 18, "raman_active": false, "kinetic_energy": "F 64%, Li 27%"}, {"frequency_cm-1": 344, "symmetry": "B2g", "relative_intensity": null, "raman_active": true, "kinetic_energy": "F 96%"}, {"frequency_cm-1": 347, "symmetry": "Ag", "relative_intensity": null, "raman_active": true, "kinetic_energy": "F 99%"}, {"frequency_cm-1": 350, "symmetry": "B1u (∥ c)", "relative_intensity": 62, "raman_active": false, "kinetic_energy": "F 84%"}, {"frequency_cm-1": 357, "symmetry": "B2u (∥ b)", "relative_intensity": 30, "raman_active": false, "kinetic_energy": "F 73%, Li 16%"}, {"frequency_cm-1": 357, "symmetry": "B3g", "relative_intensity": null, "raman_active": true, "kinetic_energy": "F 96%"}, {"frequency_cm-1": 375, "symmetry": "B3u (∥ a)", "relative_intensity": 42, "raman_active": false, "kinetic_energy": "F 93%"}, {"frequency_cm-1": 387, "symmetry": "B1g", "relative_intensity": null, "raman_active": true, "kinetic_energy": "F 97%"}, {"frequency_cm-1": 399, "symmetry": "B3u (∥ a)", "relative_intensity": 24, "raman_active": false, "kinetic_energy": "F 99%"}, {"frequency_cm-1": 403, "symmetry": "B1g", "relative_intensity": null, "raman_active": true, "kinetic_energy": "F 99%"}, {"frequency_cm-1": 404, "symmetry": "Ag", "relative_intensity": null, "raman_active": true, "kinetic_energy": "F 93%"}, {"frequency_cm-1": 413, "symmetry": "B2u (∥ b)", "relative_intensity": 58, "raman_active": false, "kinetic_energy": "F 85%"}, {"frequency_cm-1": 414, "symmetry": "B3g", "relative_intensity": null, "raman_active": true, "kinetic_energy": "F 97%"}, {"frequency_cm-1": 418, "symmetry": "Ag", "relative_intensity": null, "raman_active": true, "kinetic_energy": "F 100%"}, {"frequency_cm-1": 425, "symmetry": "B2u (∥ b)", "relative_intensity": 49, "raman_active": false, "kinetic_energy": "F 94%"}, {"frequency_cm-1": 440, "symmetry": "Ag", "relative_intensity": null, "raman_active": true, "kinetic_energy": "F 98%"}, {"frequency_cm-1": 443, "symmetry": "B2u (∥ b)", "relative_intensity": 29, "raman_active": false, "kinetic_energy": "F 89%"}, {"frequency_cm-1": 536, "symmetry": "B3u (∥ a)", "relative_intensity": 0, "raman_active": false, "kinetic_energy": "F 100%"}, {"frequency_cm-1": 539, "symmetry": "B1g", "relative_intensity": null, "raman_active": true, "kinetic_energy": "F 100%"}, {"frequency_cm-1": 541, "symmetry": "B1u (∥ c)", "relative_intensity": 56, "raman_active": false, "kinetic_energy": "Li 78%, F 22%", "motion": "stretches Li–F"}, {"frequency_cm-1": 580, "symmetry": "B2u (∥ b)", "relative_intensity": 13, "raman_active": false, "kinetic_energy": "Li 86%", "motion": "stretches Li–F"}]}, "structure": {"cell": {"a": 10.312, "b": 8.193, "c": 6.941}, "sites": [["Na", "4c", 0, 0.3412, 0.25], ["Li", "4a", 0, 0, 0], ["Yb", "8g", 0.1873, 0.7368, 0.25], ["F", "4c", 0, 0.6099, 0.25], ["F", "4c", 0, 0.9141, 0.25], ["F", "8g", 0.2185, 0.4733, 0.25], ["F", "16h", 0.1375, 0.2004, 0.0507]], "relaxed_in": "r²SCAN", "starting_structure": "a measured one from the Crystallography Open Database"}, "ground_state": {"method": "r²SCAN", "program": "dft", "energy_above_hull_meV_per_atom": 15, "magnetic_order": "ferromagnetic", "kind_of_order_is_decided_in_this_method": false}, "notes_on_the_results": {"notes": ["The second strongest line, at 118 cm⁻¹, is 92% as strong as the strongest, so a small error could make them change places.", "The Born charges, as means over directions and each element's atoms, are 1.09 for Na, 1.11 for Li, 3.63 for Yb and −1.18 for F. A line's dipole needn't follow from the mean Born charges, since their principal values run from −2.22 to −0.63 for F.", "The lowest vibration at Γ, at 26 cm⁻¹, is too near zero to tell whether the crystal would distort.", "The remaining notes are on the crystal's structure and ground state.", "The magnetic order is undecided, since the lowest states are too close to rank with confidence."]}, "run_times": {"this_property": ["r²SCAN finite-difference Γ-point phonons with their ground state, 2 runs (24 atoms, spin-polarised): 50 min (105 k-points) and 98 min (288 k-points) on 16 vCPUs (AMD EPYC).", "r²SCAN single point with Berry-phase polarisation, 26 runs (24 atoms, 6×6×6 k-mesh, spin-polarised): 4.1 to 13 min each on 16 vCPUs (AMD EPYC), summing to 4.0 h.", "r²SCAN single point with Berry-phase polarisation, with its SCF unconverged, 6 runs (24 atoms, 6×6×6 k-mesh, spin-polarised): 5.9 to 13 min each on 16 vCPUs (AMD EPYC), summing to 63 min.", "HSE06 single point (24 atoms, 32 k-points, spin-polarised): 11 min on 16 vCPUs (AMD EPYC).", "HSE06 DFPT permittivity and Born charges with their ground state (24 atoms, 32 k-points, spin-polarised): 43 min on 32 vCPUs (AMD EPYC).", "Together these used 146 vCPU-hours."]}}